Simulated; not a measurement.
{"formula": "ZnIn2Ga8", "space_group": "P4/mmm", "property": "Bader charges", "method": {"name": "r²SCAN, with Bader's analysis of the density", "program": "our DFT code", "known_error": "In our tests on over 100 crystals, our DFT code's and VASP's mean charges of an element differed by 0.01 e in the median, and by about 0.3 e at most, in perchlorates, where our DFT code's match a calculation with all the electrons."}, "notes": ["Sites are numbered by element in the order of the structure's list, and are given only where an element's atoms differ by 0.05 e or more.", "A Bader charge is not an oxidation state: in a salt it's usually smaller, and in an alloy it also counts how the atoms share the space.", "Our own script averages the atoms' charges, and gives any maximum of the density on a bond between two like atoms of a non-metal or metalloid to those atoms.", "Electrons between the atoms, as in an electride, count as an atom's unless the density has a maximum there."], "caution": "The crystal's structure or ground state is in some doubt; see the notes after the results.", "structure": {"cell": {"a": 3.941, "c": 14.119}, "sites": [["Zn", "1a", 0, 0, 0], ["In", "2g", 0, 0, 0.3337], ["Ga", "2e", 0, 0.5, 0.5], ["Ga", "2h", 0.5, 0.5, 0.2559], ["Ga", "4i", 0, 0.5, 0.1211]], "relaxed_in": "r²SCAN", "starting_structure": "a calculated one from the Alexandria database"}, "values": {"mean_charges_e": {"Zn": -0.09, "In": 0.24, "Ga": -0.05}, "charges_of_unlike_sites_e": {"Ga1": -0.05, "Ga2": -0.17, "Ga3": 0.01}, "mean_basin_volumes_Å3": {"Zn": 15.9, "In": 23.6, "Ga": 19.5}}, "ground_state": {"method": "r²SCAN", "program": "our DFT code", "energy_above_hull_meV_per_atom": 103, "magnetic_order": "none"}, "notes_on_the_results": {"notes": ["The remaining notes are on the crystal's structure and ground state.", "The crystal's relaxation moved far from the starting structure."]}, "run_times": {"this_property": ["Our DFT code, r²SCAN single point with Bader charges (11 atoms, 392 k-points): 32 s on 4 vCPUs (AMD EPYC)."]}}